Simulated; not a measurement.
{"formula": "TlAsS2", "space_group": "P2_1/c", "property": "relaxed structure and ground state", "method": {"name": "r²SCAN+D3", "program": "dft", "in_general": "The crystal is relaxed with density functional theory in a plane-wave PAW code, using r²SCAN+D3, with spin. That is r²SCAN, a meta-GGA functional, with the D3(BJ) correction for dispersion forces. DFT starts from a learned potential's guess (PET-MAD or PET-OMat) where that lies near the starting structure, and from the starting structure too where the guess goes far. A few collinear magnetic orders are tried wherever a moment survives, and the relaxation keeps the starting symmetry unless such an order lowers it. All this is at 0 K, for perfectly ordered crystals, without zero-point energy, spin–orbit coupling or a Hubbard U. D3 adds an attraction between pairs of atoms, whose strength goes by their elements and their numbers of neighbours. It is used with Becke–Johnson damping and without its three-body term. D4 has one, but its pair terms differ too, since they depend on charges and have other fitted numbers. In the binding between layers, chains or molecules, that difference outweighed the triples in about half of 38 crystals that we compared. For some elements the pairs' strength can change abruptly with the number of neighbours, which put steps of up to 75 meV per atom in the energies of their measured crystals as we scaled the cells. Such steps turned up with Cr, Mn, Fe, Co, Ni, Ge, Mo, Tc, Ru, Pd, In, Sn, W, Re, Tl and Pb, though seldom with some of them.", "caveats": ["Spin–orbit coupling, which is left out, may narrow this gap. In our tests on 202 insulators with thallium, pooled over methods from PBE and r²SCAN to hybrids and G₀W₀, it took 0.15 eV off the gap in the median, and up to 1.0."]}, "notes": ["The dispersion term of r²SCAN+D3 can change abruptly with an atom's number of neighbours. As we scaled measured crystals' cells, this put steps of up to 6 meV per atom in the energies of some with Tl. We didn't check this crystal or its elements' references for such a step. One could make its cell and energy wrong."], "values": {"volume_Å3_per_atom": 26.0, "density_g_per_cm3": 5.48, "formation_energy_eV_per_atom": -0.331, "band_gap_eV": 1.81, "least_direct_gap_eV": 1.97, "magnetic_order": "none"}, "structure": {"cell": {"a": 6.118, "b": 11.374, "c": 12.36, "beta": 104.68}, "sites": [["Tl", "4e", 0.1631, 0.1866, 0.0532], ["Tl", "4e", 0.2671, 0.5561, 0.8981], ["As", "4e", 0.2253, 0.6655, 0.1954], ["As", "4e", 0.4645, 0.0882, 0.8627], ["S", "4e", 0.1882, 0.5569, 0.6499], ["S", "4e", 0.2685, 0.0373, 0.6819], ["S", "4e", 0.2801, 0.6863, 0.3757], ["S", "4e", 0.4225, 0.212, 0.331]], "relaxed_in": "r²SCAN+D3", "starting_structure": "a measured one from the Crystallography Open Database", "before_relaxation": {"space_group": "P2_1/c", "cell": {"a": 6.114, "b": 11.313, "c": 12.296, "beta": 104.21}, "sites": [["Tl", "4e", 0.1628, 0.1879, 0.0523], ["Tl", "4e", 0.2644, 0.5557, 0.8989], ["As", "4e", 0.227, 0.6649, 0.1948], ["As", "4e", 0.466, 0.0863, 0.8647], ["S", "4e", 0.188, 0.557, 0.651], ["S", "4e", 0.271, 0.039, 0.683], ["S", "4e", 0.285, 0.689, 0.378], ["S", "4e", 0.425, 0.212, 0.333]]}}, "measured": ["Measured at an unlisted temperature: a = 6.114 Å, b = 11.313 Å, c = 12.296 Å and β = 104.21° (Balić-Žunić et al., Neues Jahrbuch für Mineralogie, Abhandlungen 168, 213, 1995; COD 9011731). The relaxed volume is 0.9% larger. In the measured cell, the relaxed fractional coordinates put every atom within 0.05 Å of its measured place."], "notes_on_the_results": {"notes": ["Relaxed TlAsS₂: space group P2_1/c, 32 atoms in the primitive cell, 26.00 Å³ per atom, 5.48 g/cm³", "Neighbours: Tl1 has 6 S at 3.01 to 3.50 Å and 1 As at 3.52 Å [1 more S at 3.69 Å]. Tl2 has 5 S at 2.95 to 3.36 Å and 1 Tl at 3.53 Å [1 more S at 3.66 Å]. As1 has 3 S (1 at 2.18, 1 at 2.32 and 1 at 2.33 Å) [AsS₃ trigonal pyramid]. As2 has 3 S (1 at 2.20, 1 at 2.31 and 1 at 2.33 Å) and 1 Tl at 3.52 Å. S1 and S3 have 1 As at 2.18 to 2.20 Å and 3 Tl at 2.95 to 3.30 Å. S2 has 2 As at 2.33 Å (103° apart) and 3 Tl (1 at 3.18, 1 at 3.24 and 1 at 3.50 Å). S4 has 2 As at 2.31 and 2.32 Å (100° apart) and 2 Tl at 3.36 and 3.41 Å.", "DFT ends in this structure both from the starting structure and from a learned potential's guess.", "Formation energy: −0.331 eV per atom, from hcp Tl (space group P6_3/mmc), grey As (space group R-3m) and orthorhombic S₈ (space group Fddd).", "Magnetism: no moments survive from a start with parallel spins.", "Band gap (r²SCAN+D3): 1.81 eV, indirect, from a point near k = (0.42, 0, −0.45) to Γ. The least direct gap is 1.97 eV, at a point near k = (0.41, 0.11, −0.64). Spin–orbit coupling, which is left out, may narrow this gap. In our tests on 202 insulators with thallium, pooled over methods from PBE and r²SCAN to hybrids and G₀W₀, it took 0.15 eV off the gap in the median, and up to 1.0. Here k is in the reciprocal axes of the conventional cell."]}, "run_times": {"this_calculation": ["The learned potential PET-MAD, first guess at the structure, which DFT may not use (32 atoms): 12 s on 4 vCPUs (Intel Xeon).", "r²SCAN+D3 single point, 2 runs (32 atoms, 12 k-points, spin-polarised): 20 s each on 16 vCPUs (Intel Xeon).", "r²SCAN+D3 relaxation, 4 runs (32 atoms): from 20 s (54 k-points, 3 steps) to 46 s (12 k-points, 12 steps) on 16 vCPUs, summing to 2.1 min.", "r²SCAN+D3 single point with band energies, 5 runs (32 atoms, 12 k-points): from 16 s (bands at 17 k-points) to 49 s (bands at 63 k-points) on 16 vCPUs (Intel Xeon), summing to 2.7 min.", "s-dftd3, D3 dispersion energies at several volumes (32 atoms): 1 s on 4 vCPUs (Intel Xeon).", "Together these used 88 vCPU-minutes."]}}